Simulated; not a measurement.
{"formula": "NaBrO3", "space_group": "P2_13", "property": "the electronic and static permittivities, Born charges and optical vibrations at Γ", "method": {"name": "the dielectric response, starting from the crystal as relaxed in r²SCAN+rVV10", "program": "our DFT code", "run_in": "r²SCAN+rVV10", "as_run": ["Our DFT code calculated the response to a field by perturbation theory in r²SCAN, and the vibrations at Γ from displacements in r²SCAN+rVV10, for the relaxed crystal."], "by_quantity": ["birefringence: r²SCAN, of the electrons alone, at long wavelengths; in size", "electronic permittivity: r²SCAN", "refractive index: r²SCAN, of the electrons alone, at long wavelengths"], "in_general": "Perturbation theory gives the electronic permittivity and, except in most magnets, the Born charges. Where it can't take the ground state's functional, another stands in. Harmonic vibrations give the ions' part. Against measurements, r²SCAN's electronic permittivity was typically 5% off (HSE06's 2%), at worst 31% high or 66% low, and the top frequency 3%. Across 120 crystals, r²SCAN's static permittivity was typically 4% off below 20, and 21% above. Our DFT code gives the electrons' response and force constants. A repeat uses VASP. Our own scripts take slopes where runs give only forces or Berry phases, impose symmetry and sum rules, find the modes, and apply Gonze and Lee's formulas."}, "notes": ["Our DFT code calculated the response to a field by perturbation theory in r²SCAN, and the vibrations at Γ from displacements in r²SCAN+rVV10, for the relaxed crystal."], "structure": {"cell": {"a": 6.609}, "sites": [["Na", "4a", 0.0776, 0.0776, 0.0776], ["Br", "4a", 0.4026, 0.4026, 0.4026], ["O", "12b", 0.0057, 0.2164, 0.4007]], "relaxed_in": "r²SCAN+rVV10", "starting_structure": "a measured one from the Crystallography Open Database"}, "values": {"electronic_permittivity": "2.73 (in r²SCAN)", "static_permittivity": 5.8, "refractive_index": "1.653 (in r²SCAN)", "birefringence": "0 (in r²SCAN)", "lowest_optical_vibration_at_Γ_in_cm⁻¹": 70, "highest_vibration_at_Γ_without_the_longitudinal_shift_in_cm⁻¹": 826, "highest_vibration_at_Γ_with_the_longitudinal_shift_in_cm⁻¹": 845}, "notes_on_the_results": {"notes": ["Electronic permittivity ε∞, with the ions held: 2.73. Well below the gap and above the vibrations, the mean gives a refractive index of 1.653.", "Born charges in e, as means over directions: Na +1.15, Br +2.61 (principal values +2.08, +2.87 and +2.87), O −1.25 (principal values −2.09, −0.86 and −0.81).", "Static permittivity, with the ions free and the cell held: 5.76. Of the 3.03 that the ions add to the mean, 0.80 comes from the vibration at 166 cm⁻¹ (kinetic energy 54% Na and 39% O), 0.70 from that at 82 cm⁻¹ (42% Br, 36% O and 22% Na) and 0.33 from that at 147 cm⁻¹ (70% O and 26% Na). The polar vibrations' mean frequency, weighted by what each adds and taken over inverse squares, is 137 cm⁻¹.", "Optical vibrations at Γ, without the longitudinal shift, run from 70 to 826 cm⁻¹, and number 57. The lowest one's kinetic energy is 47% Br, 37% O and 16% Na, and the highest one's 86% O and 14% Br. With the field that a long polar wave brings, the highest frequency in any direction is 845 cm⁻¹, and that vibration's kinetic energy is 80% O and 20% Br."]}, "run_times": {"this_calculation": ["Our DFT code, r²SCAN+rVV10 finite-difference Γ-point phonons with their ground state (20 atoms, 32 k-points): 14 min on 16 vCPUs (Intel Xeon).", "Our DFT code, r²SCAN DFPT permittivity and Born charges with their ground state (20 atoms, 32 k-points, 32-point k-mesh for the field's response in a reduced basis): 64 s on 16 vCPUs (AMD EPYC).", "Together these used 3.9 vCPU-hours."]}}